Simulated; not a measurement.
{"formula": "NbCl4F", "space_group": "P-1", "property": "relaxed structure and formation energy", "method": {"name": "r²SCAN+rVV10", "program": "dft", "known_error": "On crystals of molecules or chains in our tests, it missed measured formation enthalpies by 0.07 eV per atom and volumes by 3% on average. Its competing phases and elements may have used any of our builds. Put on one zero, their energies agreed within 0.13 meV per atom in nine of ten, but about one magnetic run in fifty ended in another state."}, "notes": ["The hull is built from a list of measured and predicted phases of these elements, in the same method. Most of those were relaxed by a learned potential and then loosely by DFT, which in a few left the potential's cell as it was.", "In our tests the cohesive energies of 22 transition metals missed by 0.4 eV per atom on average, and a compound carries its elements' errors in proportion.", "The cohesive energy is relative to free atoms, and not to free molecules.", "A label such as Nb1 counts that element's sites, in the structure's order.", "The formation energy is relative to bcc Nb, Cl₂ molecules and F₂ molecules.", "Another structure of this formula may hold other molecules, as an isomer does, and then isn't a form of the same compound.", "In a crystal of molecules, the gap in r²SCAN+rVV10 was typically 35 to 45% narrower than by G₀W₀ in our tests."], "structure": {"cell": {"a": 8.148, "b": 8.935, "c": 9.76, "alpha": 76.66, "beta": 67.78, "gamma": 69.58}, "sites": [["Nb", "2i", 0.0242, 0.2914, 0.2749], ["Nb", "2i", 0.2441, 0.23, 0.8247], ["Cl", "2i", 0.0367, 0.807, 0.1392], ["Cl", "2i", 0.1105, 0.645, 0.4885], ["Cl", "2i", 0.1747, 0.0297, 0.3236], ["Cl", "2i", 0.2303, 0.7571, 0.7375], ["Cl", "2i", 0.2775, 0.383, 0.219], ["Cl", "2i", 0.3549, 0.2144, 0.576], ["Cl", "2i", 0.377, 0.9734, 0.9023], ["Cl", "2i", 0.4683, 0.3321, 0.826], ["F", "2i", 0.0997, 0.472, 0.7974], ["F", "2i", 0.1231, 0.2764, 0.0471]], "relaxed_in": "r²SCAN+rVV10", "before_relaxation": {"source": "a measured one from the Crystallography Open Database", "space_group": "P-1", "cell": {"a": 8.13, "b": 9.257, "c": 9.963, "alpha": 77.25, "beta": 67.79, "gamma": 69.78}, "sites": [["Nb", "2i", 0.0116, 0.297, 0.2728], ["Nb", "2i", 0.2429, 0.2344, 0.8272], ["Cl", "2i", 0.0402, 0.7942, 0.1424], ["Cl", "2i", 0.1253, 0.6458, 0.4924], ["Cl", "2i", 0.1553, 0.0396, 0.3152], ["Cl", "2i", 0.2413, 0.7445, 0.7431], ["Cl", "2i", 0.2702, 0.3756, 0.2272], ["Cl", "2i", 0.3608, 0.2158, 0.583], ["Cl", "2i", 0.366, 0.9846, 0.9022], ["Cl", "2i", 0.4706, 0.3239, 0.8333], ["F", "2i", 0.1043, 0.4709, 0.7953], ["F", "2i", 0.1138, 0.2815, 0.0475]]}}, "values": {"formation_energy_eV_per_atom": -1.943, "energy_above_hull_meV_per_atom": 0, "cohesive_energy_eV_per_atom": 4.09, "band_gap_eV": 2.86, "gap_is_direct": false, "least_direct_gap_eV": 2.87, "density_g_per_cm3": 2.75, "volume_Å3_per_atom": 25.52, "magnetic_order": "none", "dimensions_of_bonding": 0, "is_polar": false, "nearest_neighbours_Å": {"Nb–F": 2.08, "Nb–Cl": 2.26}, "neighbours": {"Nb1 and Nb2": "2 F at 2.08 to 2.09 Å and 4 Cl at 2.26 to 2.31 Å [NbF₂Cl₄ octahedron, angles 80 to 99°]", "Cl1, Cl2, Cl3, Cl4, Cl5, Cl6, Cl7 and Cl8": "1 Nb at 2.26 to 2.31 Å", "F1 and F2": "2 Nb at 2.08 to 2.09 Å (169 to 172° apart)"}, "lowest_mixture_of_other_formulas": [{"formula": "NbCl5", "space_group": "C2/m", "share_of_atoms": 0.8, "formation_energy_eV_per_atom": -1.579, "structure_is_from": "the Materials Project"}, {"formula": "NbF5", "space_group": "C2/m", "share_of_atoms": 0.2, "formation_energy_eV_per_atom": -3.36, "structure_is_from": "the Materials Project"}], "energy_above_that_mixture_meV_per_atom": -8}, "measured": ["Measured at an unlisted temperature: a = 8.130 Å, b = 9.257 Å, c = 9.963 Å, α = 77.25°, β = 67.79° and γ = 69.78° (Preiss, Zeitschrift für anorganische und allgemeine Chemie 362, 13, 1968; COD 1538495). The relaxed volume is 5.5% smaller. In the measured cell, the relaxed fractional coordinates put every atom within 0.20 Å of its measured place.", "Measured: volume 26.99 Å³/atom (diffraction)."], "notes_on_the_results": {"notes": ["DFT reaches this structure both by itself and after a learned potential has taken the relaxation's first steps. No distortion of lower symmetry was looked for, except any that an order of spins or orbitals brings, so the crystal may be unstable against one.", "Its volume ends 5% smaller than in the measured structure from which it began. The calculation leaves out thermal and zero-point expansion.", "Through its 4 Cl and 2 F, each Nb shares corners with 2 Nb (Nb–F–Nb 169 to 172°).", "The strongest bonds, judged by their lengths, form separate Nb₄Cl₁₆F₄ groups, and the shortest contact between those is Cl–Cl at 3.42 Å.", "Another structure of this formula, one built by analogy with a form of TaCl₄F, in space group I-4, lies 2 meV per atom above the crystal, which counts as a tie, and has nearly the same volume.", "No moments survive from a start with parallel spins.", "The band gap is indirect, from a point near k = (0.44, −0.09, 0.18) to the zone-boundary point k = (0.5, 0, 0.5). At their nearest, the two edges' k-points lie 0.21 Å⁻¹ apart. The least direct gap lies at a point near k = (0.53, 0.13, 0.37). Here k is in the reciprocal axes of the conventional cell."]}, "run_times": {"relaxation_and_ground_state": ["The learned potential PET-MAD, first guess at the structure, which DFT may not use (24 atoms): 11 s on 4 vCPUs (Intel Xeon).", "r²SCAN+rVV10 single point, 2 runs (24 atoms, 18 k-points, spin-polarised): 13 s each on 16 vCPUs (Intel Xeon).", "r²SCAN+rVV10 relaxation, 4 runs (24 atoms): from 14 s (12 k-points, 4 steps) to 22 s (18 k-points, 8 steps) on 16 vCPUs (Intel Xeon), summing to 76 s.", "r²SCAN+rVV10 single point with band energies, 3 runs (24 atoms, 18 k-points): from 17 s (bands at 45 k-points) to 59 s (bands at 98 k-points) on 16 vCPUs (Intel Xeon), summing to 1.7 min.", "Together these used 55 vCPU-minutes."]}}